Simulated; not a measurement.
{"formula": "Ba2Au4Zn3Al", "space_group": "P-4m2", "property": "plasma frequency and Fermi velocity", "method": {"name": "r²SCAN", "program": "The DFT code and BoltzTraP2 26.3.1", "known_error": "In our tests on 28 metals, its plasma frequencies missed the measured ones by 13% in the median and were mostly too high, most of all in the magnets Fe and FeSn, at 1.7 and 2.6 times the measured."}, "notes": ["BoltzTraP2 interpolated the bands from 594 irreducible k-points. The sums over the Fermi surface are at 300 K, without spin–orbit coupling. The plasma frequency is Drude's, unscreened. All electrons are taken to have one mean free path λ, which isn't calculated. Correlations that make electrons heavier are left out."], "values": {"plasma_frequency_eV": 3.92, "rms_fermi_velocity_1e5_m_per_s": 5.48, "resistivity_times_mean_free_path_1e-16_ohm_m2": 18.9, "lowest_plasma_frequency_eV": 3.27, "highest_plasma_frequency_eV": 4.21, "resistivity_times_mean_free_path_along_best_axis_1e-16_ohm_m2": 16.4, "resistivity_times_mean_free_path_along_worst_axis_1e-16_ohm_m2": 27.3}, "structure": {"cell": {"a": 4.709, "c": 10.231}, "sites": [["Ba", "2g", 0, 0.5, 0.2419], ["Au", "1a", 0, 0, 0], ["Au", "1b", 0.5, 0.5, 0], ["Au", "2g", 0, 0.5, 0.6181], ["Zn", "1c", 0.5, 0.5, 0.5], ["Zn", "2g", 0, 0.5, 0.8783], ["Al", "1d", 0, 0, 0.5]], "relaxed_in": "r²SCAN", "starting_structure": "a calculated one from the Alexandria database"}, "ground_state": {"method": "r²SCAN", "program": "dft", "energy_above_hull_meV_per_atom": 28, "magnetic_order": "none"}, "notes_on_the_results": {"notes": ["The plasma frequency is 4.21 eV in the ab plane and 3.27 along c, with a root mean square of 3.92. On their own k-mesh, these sums have 0.45 states per eV and atom at the Fermi level.", "The resistivity times λ is 16.4 × 10⁻¹⁶ Ω m² in the ab plane and 27.3 along c, with a harmonic mean of 18.9."]}, "run_times": {"this_property": ["r²SCAN single point with band energies (10 atoms, 196 k-points, bands at 40 k-points): 24 s on 4 vCPUs (AMD EPYC).", "r²SCAN single point with band energies, 6 runs (10 atoms, 196 k-points): from 16 s (bands at 105 k-points) to 40 s (bands at 320 k-points) on 16 vCPUs (AMD EPYC), summing to 2.8 min.", "BoltzTraP2, band interpolation and Boltzmann transport, 4 runs (10 atoms, 8 bands): from 4 s (40 irreducible k-points) to 6 s (594 irreducible k-points) on 4 vCPUs (AMD EPYC), summing to 19 s.", "Together these used 48 vCPU-minutes."]}}